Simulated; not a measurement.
{"film": "amorphous Ga₂O₃", "defect": "an oxygen vacancy", "method": "Plane-wave PAW DFT in VASP 6.6.1, with the potentials In_d, Ga_d_GW, Zn, O and H, at 450 eV, in a periodic amorphous cell of about 72 metal atoms, made self-consistent at the one k-point (¼, ¼, ¼). Each run begins with a rough one in PBEsol, which in a charged cell gives a BRMIX warning, as it starts from neutral atoms. Every run is a single point at a structure that r²SCAN relaxed in our DFT code, in a cell that a learned potential had quenched. A defect's structure is a minimum from a search about one site. It needn't be the lowest there, nor its charge the stable one. The cell has one defect for about 100 O, and a uniform background cancels any charge. Its O are matched to the perfect film's by the least movement, which also names any vacant site, and a distance from the defect is from the nearest of that site and its H. The O K edge is the absorption of X-rays by one O's 1s electron, in the dipole approximation, as the mean of three polarisations. The cell is made self-consistent, without spin, with a whole 1s electron or half of one taken from that O and from the cell, in the meta-GGA r²SCAN or LAK. With that density held, the empty levels are found at four special k-points. A line's energy is its level, plus the cost in total energy of the whole hole in the same functional, plus one constant for each method, which puts crystalline ZnO's highest peak at 537.6 eV, the median of seven published spectra, which span 1.1 eV. Lines are Gaussians, 1 eV wide at half height, and there are no vibrations or excitations of a second electron. Everything is for 528 to 548 eV. The edge is where the cross-section first reaches 0.25 Mb, the mean energy is weighted by it, and a peak is a maximum that stands out by 3% of the highest. An initial-state shift is the depth of r²SCAN's 1s level with no hole, less the mean in the perfect cell. For that, the levels of the half of the atoms that lie furthest from the defect are aligned with the perfect cell's. The O is the hydroxyl's, or at a vacancy the one within 4 Å whose level the vacancy changes most, up or down. It's compared with the O at the same site of the perfect film. A film's spectrum would be the mean over all its O. In, Ga and Zn count as bonded to O within 2.65, 2.35 and 2.5 Å, and to H within 2.45, 2.2 and 2.25, and H to O within 1.3.", "film's_making": "The film is modelled by 8 cubic, periodic and stoichiometric cells of 180 atoms, with no surface and no hydrogen of their own. A learned potential cooled each from a melt, at 10 K/ps from 1,900 to 700 K, at no pressure. r²SCAN relaxed the cells to zero pressure, though a cube keeps a shear stress of about 1 GPa, and aged them: it put a vacancy (neutral, and +2) or a proton at each O, or a hydride beside each metal atom, relaxed, undid that and relaxed again, and kept any form that was over 0.04 eV lower with no O–O or metal–metal bond. A wider search can still find lower ones. A sputtered or ALD film isn't made so, and its structure may differ.", "known_errors": "At three sites in r²SCAN with a whole hole, a 3×3×3 mesh in place of the four k-points changed the cross-section by 1% on average, and moved the edge and peaks by at most 0.1 eV, though a faint peak can come or go. No larger cell was tried, and no second code has repeated a spectrum.", "lab_check": "Six measured peaks of crystalline β-Ga₂O₃, In₂O₃ and Mg(OH)₂ were compared with our nearest ones. On the scale that we had fixed beforehand, from the highest peaks of ZnO and MgO, r²SCAN's with a whole hole were 1.0 eV off on average, or 30% of the peaks' spacing, which misses our bar of 15%. That matched different peaks of MgO, so after seeing the spectra we set the scale here on ZnO alone. On it the miss is 0.5 eV (15%) with a whole hole in either functional, which is no fresh test. Half a hole does as well on the oxides, but gives no separate first peak in the hydroxide. The heights weren't checked, and we found no measured spectrum of a film like these or of a defect.", "series": "O K edges: oxygen vacancies in amorphous Ga₂O₃", "cell": {"name": "cell 3, site 104", "atoms_with_no_defect": "Ga72 O108", "side_Å": 12.74, "film's_density_g/cm³": 5.26}, "charge": "0", "metals_about_the_vacant_site_in_the_perfect_film": "Ga3", "atoms_within_4_Å_of_the_defect_or_described_below,_by_their_numbers_in_this_cell,_xyz_in_Å": "the vacant site: 0.00 0.00 0.00; Ga 22: -0.36 -0.92 -1.17; Ga 7: 1.46 -0.66 0.58; Ga 6: -0.97 1.39 1.14; O 171: 0.49 0.26 2.22; O 80: 0.59 2.44 0.51; O 175: -1.98 -0.23 1.76; O 85: 1.52 -2.11 -0.71; O 118: -2.15 1.81 -0.26; Ga 24: -0.67 -1.36 2.41; O 90: -2.02 -0.26 -1.99; O 158: 0.10 1.45 -2.58; O 116: 3.01 0.31 0.26; Ga 39: 0.52 2.78 -1.36; O 87: 0.60 -1.09 -2.91; O 166: -1.26 -2.63 -1.27; O 73: -0.50 -3.02 1.54; O 176: 2.23 -2.01 1.73; Ga 17: -3.39 0.41 -0.81; Ga 61: 3.41 1.14 -1.35; Ga 27: -1.55 0.89 -3.42; O 178: -1.95 2.68 2.14; O 130: -3.63 -1.55 -0.45", "O": "atom 171", "is": "the most changed O within 4 Å", "neighbours_(and_how_many_O_each_metal_has)": "Ga at 1.90 Å (4 O), Ga at 2.00 Å (4 O), Ga at 2.12 Å (4 O), Ga at 2.14 Å (5 O)", "from_the_defect_Å": 2.28, "in_the_perfect_film": "Ga at 1.85 Å (4 O), Ga at 1.94 Å (4 O), Ga at 1.99 Å (5 O)", "moved_from_there_Å": 0.3, "initial-state_shift_in_r²SCAN_eV": 1.14, "of_which_the_change_from_the_perfect_film_eV": 0.57, "absorption_in_the_perfect_film": {"cross-section_in_Mb_at_every_0.5_eV_from_528_eV": {"r²SCAN, whole hole": "0.00 0.00 0.00 0.00 0.00 0.00 0.00 0.00 0.01 0.06 0.28 0.67 0.99 1.30 1.43 1.17 0.85 0.74 0.82 0.87 0.84 0.76 0.65 0.60 0.63 0.61 0.53 0.46 0.42 0.41 0.38 0.34 0.32 0.28 0.28 0.31 0.32 0.33 0.35 0.37 0.41", "r²SCAN, half a hole": "0.00 0.00 0.00 0.00 0.00 0.00 0.00 0.01 0.03 0.11 0.26 0.44 0.66 1.04 1.34 1.27 1.02 0.93 1.01 1.07 1.06 0.98 0.84 0.82 0.86 0.83 0.73 0.64 0.58 0.52 0.47 0.42 0.36 0.34 0.35 0.36 0.37 0.39 0.41 0.44 0.45", "LAK, whole hole": "0.00 0.00 0.00 0.00 0.00 0.00 0.00 0.00 0.02 0.07 0.30 0.67 0.97 1.28 1.40 1.15 0.86 0.76 0.82 0.84 0.79 0.70 0.60 0.55 0.58 0.57 0.51 0.44 0.40 0.40 0.38 0.34 0.31 0.28 0.27 0.31 0.32 0.32 0.34 0.36 0.39"}, "peaks_in_eV_(and_Mb)": {"r²SCAN, whole hole": "534.9 (1.44), 537.5 (0.87)", "r²SCAN, half a hole": "535.1 (1.36), 537.6 (1.07), 540.1 (0.86)", "LAK, whole hole": "534.9 (1.41), 537.4 (0.84)"}, "edge_eV": {"r²SCAN, whole hole": 532.96, "r²SCAN, half a hole": 532.96, "LAK, whole hole": 532.92}, "mean_energy_eV": {"r²SCAN, whole hole": 538.69, "r²SCAN, half a hole": 539.12, "LAK, whole hole": 538.65}}, "absorption_with_the_defect": {"cross-section_in_Mb_at_every_0.5_eV_from_528_eV": {"r²SCAN, whole hole": "0.00 0.00 0.00 0.00 0.00 0.00 0.00 0.00 0.04 0.20 0.66 1.14 1.35 1.39 1.18 0.86 0.73 0.74 0.76 0.75 0.71 0.65 0.62 0.56 0.52 0.50 0.51 0.51 0.45 0.40 0.38 0.35 0.36 0.33 0.30 0.30 0.32 0.33 0.35 0.38 0.39", "r²SCAN, half a hole": "0.00 0.00 0.00 0.00 0.00 0.00 0.00 0.01 0.08 0.27 0.62 0.95 1.14 1.29 1.34 1.17 0.96 0.91 0.98 0.99 0.88 0.81 0.77 0.73 0.67 0.66 0.70 0.66 0.57 0.51 0.46 0.45 0.41 0.37 0.37 0.38 0.38 0.39 0.41 0.44 0.43", "LAK, whole hole": "0.00 0.00 0.00 0.00 0.00 0.00 0.00 0.01 0.05 0.24 0.70 1.13 1.31 1.36 1.13 0.84 0.74 0.75 0.73 0.70 0.66 0.61 0.58 0.53 0.49 0.46 0.47 0.48 0.43 0.38 0.38 0.35 0.35 0.33 0.30 0.30 0.32 0.33 0.34 0.37 0.39"}, "peaks_in_eV_(and_Mb)": {"r²SCAN, whole hole": "534.3 (1.40), 536.9 (0.77)", "r²SCAN, half a hole": "534.8 (1.35), 537.3 (1.00), 541.0 (0.70)", "LAK, whole hole": "534.3 (1.37)"}, "edge_eV": {"r²SCAN, whole hole": 532.57, "r²SCAN, half a hole": 532.46, "LAK, whole hole": 532.51}, "mean_energy_eV": {"r²SCAN, whole hole": 538.45, "r²SCAN, half a hole": 538.72, "LAK, whole hole": 538.41}}, "change_from_the_perfect_film_eV": {"edge": {"r²SCAN, whole hole": -0.39, "r²SCAN, half a hole": -0.5, "LAK, whole hole": -0.41}, "mean energy": {"r²SCAN, whole hole": -0.24, "r²SCAN, half a hole": -0.4, "LAK, whole hole": -0.25}}, "run_times": ["r²SCAN ground state, with core levels and field gradients, in VASP, 2 runs (179 to 180 atoms): 475 to 605 s each on 16 vCPUs (AMD EPYC, Intel Xeon).", "r²SCAN single point with a core hole, and its absorption at that density, in VASP, 2 runs (179 to 180 atoms): 2,076 to 3,407 s each on 16 vCPUs (AMD EPYC).", "r²SCAN single point with half a core hole, and its absorption at that density, in VASP, 2 runs (179 to 180 atoms): 1,292 to 2,700 s each on 16 vCPUs (Intel Xeon).", "LAK single point with a core hole, and its absorption at that density, in VASP, 2 runs (179 to 180 atoms): 2,520 to 2,642 s each on 16 vCPUs (AMD EPYC).", "LAK ground state, with core levels and field gradients, in VASP, 2 runs (179 to 180 atoms): 501 to 823 s each on 16 vCPUs (AMD EPYC, Intel Xeon)."]}